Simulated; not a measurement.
{"formula": "CaZrV2O8", "space_group": "I-4m2", "property": "point defect", "of": {"defect": "Zr vacancy"}, "method": {"name": "r²SCAN supercell at one k-point, searched from several starting structures in PBEsol, corrected for its size, and set against HSE06's band edges", "program": "VASP 6.6.1, with our DFT code for the band edges and the permittivity, and pydefect 0.10.1 for the correction", "known_error": "This sort of defect wasn't checked systematically, but donors' levels deeper than 0.1 eV were 0.4 eV from measured ones on average, and anion vacancies' 0.6 eV, and localised holes were up to 0.8 eV too deep; formation energies were 0.5 eV off for Schottky and Frenkel pairs, nearly all in halides, and a like calculation of neutral oxygen vacancies was 0.8 eV off."}, "notes": ["Charges from +2 to −4 were calculated, in a supercell of 72 atoms whose images lie 9.9 Å apart. There, at one mean-value k-point, away from Γ, VASP relaxed 40 defect structures with PBEsol, and then, with r²SCAN, the best at each charge that the defect held. A relaxation stops, often at its first step in the second functional, once it is predicted to gain under 4 meV more in the first or 8 meV in the second, and that gain is counted. One that runs out of steps may have up to 50 meV left. The size correction (after Kumagai and Oba) uses a static permittivity of 13 to 21 by axis.", "The remaining notes are on the crystal's structure and ground state.", "In our tests on thirteen oxides of pentavalent V, the gap in r²SCAN was from 13% narrower than the measured one to 30% wider, and more often wider."], "caution": "Some of these results are doubtful; see the notes after them.", "structure": {"cell": {"a": 7.011, "c": 6.143}, "sites": [["Ca", "2a", 0, 0, 0], ["Zr", "2c", 0, 0.5, 0.25], ["V", "2b", 0, 0, 0.5], ["V", "2d", 0, 0.5, 0.75], ["O", "8i", 0.1964, 0, 0.6649], ["O", "8i", 0.3219, 0, 0.0612]], "relaxed_in": "r²SCAN", "starting_structure": "a calculated one from the Materials Project"}, "values": {"host_band_gap_eV": 3.98, "stable_charges": [2, 1, 0, -1, -3, -4], "further_charges_may_be_stable": true, "transition_levels": [{"charges": "+2/+1", "above_valence_band_eV": 0.61, "below_conduction_band_eV": 3.37}, {"charges": "+1/0", "above_valence_band_eV": 1.11, "below_conduction_band_eV": 2.87}, {"charges": "0/-1", "above_valence_band_eV": 1.47, "below_conduction_band_eV": 2.51}, {"charges": "-1/-3", "above_valence_band_eV": null, "below_conduction_band_eV": null}, {"charges": "-3/-4", "above_valence_band_eV": 2.22, "below_conduction_band_eV": 1.76, "kind": "hole localised at the defect"}], "formation_energy_with_fermi_level_at_valence_band_top_eV": {"+2": 6.11, "+1": 6.72, "0": 7.83, "-1": 9.29, "-2": 11.11, "-3": 12.86, "-4": 15.08}, "formation_energy_with_fermi_level_in_mid_gap_eV": 6.88, "growth_for_these_energies": {"favours_the_defect": "most", "chemical_potentials_from_elements_at_0_K_eV": {"Zr": -9.23}, "in_equilibrium_with": ["O₂ gas at 1000 K and 1 bar", "solid CaV₂O₆ from the Materials Project"]}, "opposite_growth": {"chemical_potentials_from_elements_at_0_K_eV": {"Zr": -6.96}, "in_equilibrium_with": ["solid ZrO₂ from the Materials Project", "solid Ca₂V₂O₇ from the Materials Project", "solid V₆O₁₁ from the Materials Project"], "adds_to_formation_energy_eV": 2.28}, "unpaired_electrons": {"+2": 0, "+1": 1, "0": 0, "-1": 1, "-3": 1, "-4": 0}, "capture_of_a_carrier": {"charge_before": -1, "captures": "electron", "zero_phonon_line_eV": 2.16, "relaxation_energy_eV": 1.93, "mean_phonon_energy_meV": null, "huang_rhys_factor": null, "classical_barrier_to_nonradiative_capture_eV": null, "emission_peak_if_radiative_eV": null, "emission_width_at_300_K_eV": null}}, "ground_state": {"method": "r²SCAN", "program": "our DFT code", "energy_above_hull_meV_per_atom": 0, "magnetic_order": "none"}, "notes_on_the_results": {"notes": ["Aligned by the mean electrostatic potential, HSE06's valence-band top lies 0.67 eV below r²SCAN's, and its conduction-band bottom 0.45 eV above r²SCAN's, whose gap is 2.86 eV with the supercell's settings. Unless it is said below, a deep level stays put while those edges move, so its depth changes by that edge's shift.", "The level (−1/−3) isn't settled, since if the localised hole comes out too deep, it comes out too near the valence band. The crossing (−1/−4) doesn't depend on that, and lies 1.93 eV above the valence-band top. At the level (−3/−4) the hole is localised on a pair of O that were 2.78 Å apart. Its energy is taken from the orbital that it empties, in the distorted cell with that orbital filled, since r²SCAN would spread it out, and moves with the valence-band top from r²SCAN to HSE06.", "At a charge of −4, its 8 nearest O (at first 2.19 to 2.28 Å away) move about 0.3 Å outwards. At a charge of −1, with one unpaired electron and 88% of the atoms' spin on two O, one O atom nearby moves 1.5 Å towards the site, and then has 2 V at 1.77 to 2.11 Å and 1 Ca at 2.27 Å, while 2 other O atoms move 1.1 to 1.2 Å, and two O have formed a bond of 1.35 Å. At a charge of 0, one O atom nearby moves 1.6 Å, and then has 2 O at 1.43 to 1.46 Å, while 2 other O atoms move 0.9 to 1.1 Å. At a charge of +1, with one unpaired electron and 74% of the atoms' spin on two O, one O atom nearby moves 1.6 Å, and then has 2 O at 1.33 to 1.39 Å, while 2 other O atoms move 1.0 to 1.2 Å. At a charge of +2, one O atom nearby moves 2.0 Å, into the empty site, and then has 2 O at 1.43 Å, while 3 other O atoms move 1.0 to 2.0 Å, and 5 atoms have between them formed 3 O–O bonds of 1.42 to 1.45 Å. At a charge of −3 the defect has the localised hole. It is shared by two O, which close from 2.78 to 2.66 Å and hold 45% and 42% of its orbital.", "At a charge of −2 it or the atoms near it can rearrange, but the best such structure that was found misses being stable by 0.04 eV where it comes nearest: its 8 nearest O (at first 2.19 to 2.28 Å away) move by up to 0.6 Å outwards and 0.1 Å inwards, and two O have formed a bond of 1.46 Å.", "At a charge of −1 the defect can capture an electron from the conduction-band bottom, which frees 2.16 eV. The atoms then rearrange, by 15.0 amu^½ Å in mass-weighted distance, and give 1.93 eV to phonons, so the emission peaks at 0.23 eV. Of that relaxation, 0.25 eV is the correction for the cell's size, mostly for the ions' polarisation beyond it. The motion and its forces are only those within the cell. An atom moves by 1.5 Å or more, so that distance is too long if a like site lies nearer. By the forces that set off that motion, the phonons' mean energy is 56 meV, and so the Huang–Rhys factor is 35. That makes the band 0.77 eV wide at half its height in the cold, and 0.87 eV at 300 K. The two states' parabolas cross 0.01 eV up, which is the classical barrier to capture without light. Any error in HSE06's gap passes into these energies. This capture is at the level (−1/−2), 1.82 eV above the valence-band top and 2.16 eV below the conduction-band bottom. That isn't among the levels above, since the state at a charge of −2 misses being stable by 0.04 eV where it comes nearest. In that state, its 8 nearest O (at first 2.19 to 2.28 Å away) move by up to 0.6 Å outwards and 0.1 Å inwards, and two O have formed a bond of 1.46 Å. One pair of parabolas doesn't describe so long a move, so the phonons' energy, the Huang–Rhys factor and the barrier can't be trusted. By these energies so much of what the capture frees goes to phonons that it would hardly give light, so its peak and width are only for information. In our tests in GaN, this method's emission peaks were 0.15 to 0.9 eV too low.", "At a charge of 0 at least one starting structure didn't settle, or rearranged the whole cell, and is left out. At a charge of −2 or above, the vacancy's holes can bond the anions around it in many ways. So further starting structures brought those anions together, or moved one towards the empty site. The most promising new structures, if any, were also relaxed in r²SCAN, and count where it finds them clearly lower. A still lower one isn't ruled out.", "With the Fermi level at the conduction-band bottom, Ca on Zr's site and a distant vacancy of Ca together cost 1.7 eV less, so there this vacancy may turn into such a pair. With the Fermi level at the valence-band top, V on Zr's site and a distant vacancy of V together cost 3.7 eV less, so there this vacancy may turn into such a pair. By this method a hole also traps itself in the perfect crystal, by 0.35 eV, so no more than the rest of its depth binds it to the defect.", "These numbers aren't settled, and are only for information. Counted from the valence-band top, the runs put the level (−1/−3) at 1.78 eV.", "O₂ is taken as no richer than at 1000 K and 1 bar, and all else is at 0 K. With the Fermi level less than 0.21 eV below the conduction-band bottom its energy is below zero, so it would form until it had pushed the Fermi level back.", "The size correction reaches 3.4 eV, so the energy at a charge of −4 is less sure. The level (+2/+1) lies inside r²SCAN's own valence band, and would leave the gap if it moved with that edge to HSE06's. Only the nearest neighbours are listed, so longer bonds may be left out. In such a compound of V, HSE06's gap may be too wide as well as too narrow, and the levels' depths err with it. The edges' error also passes into the formation energies of charged states, and of those with a shallow or localised carrier."]}, "run_times": {"this_property": ["Our DFT code, r²SCAN single point (12 atoms, 4×4×4 k-mesh): 4 s on 4 vCPUs (AMD EPYC 9R45).", "Our DFT code, HSE06 single point with band energies (12 atoms, 4×4×4 k-mesh, bands at 1 k-point): 28 s on 16 vCPUs (AMD EPYC).", "Our DFT code, r²SCAN single point with band energies (12 atoms, 5×5×5 k-mesh, bands at 4 k-points): 8 s on 4 vCPUs (AMD EPYC).", "Our DFT code, r²SCAN DFPT Γ-point phonons, permittivity and Born charges with their ground state (12 atoms, 5×5×5 k-mesh, further k-points of its own for the field's response): 1.8 min on 4 vCPUs (Intel Xeon Platinum 8488C).", "pydefect, finite-size charge corrections, 47 runs: 2 to 5 s each on 4 vCPUs, summing to 2.2 min.", "Its runs, timed or not, include those on the perfect crystal, and any on an element, but not those behind its hull of competing phases."]}}